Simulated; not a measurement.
{"formula": "BaCrCuAs2", "space_group": "I-4m2", "property": "relaxed structure and formation energy", "method": {"name": "r²SCAN", "program": "dft", "known_error": "On magnetic metals in our tests, it missed measured formation enthalpies by 0.08 eV per atom and volumes by 2% on average. Its competing phases and elements may have used any of our builds. Put on one zero, their energies agreed within 0.13 meV per atom in nine of ten, but about one magnetic run in fifty ended in another state."}, "notes": ["A learned potential took the relaxation's first steps, and DFT finished it. No distortion of lower symmetry was looked for, except any that an order of spins or orbitals brings, so the crystal may be unstable against one.", "The hull is built from a list of measured and predicted phases of these elements, in the same method. Most of those were relaxed by a learned potential and then loosely by DFT, which in a few left the potential's cell as it was.", "In our tests the cohesive energies of 22 transition metals missed by 0.4 eV per atom on average, and a compound carries its elements' errors in proportion.", "The states at the Fermi level are averaged over about 0.1 eV.", "Our list of phases has no other structure of this formula, so none was compared.", "r²SCAN puts the magnetic metals Cr, Fe and Co too low in energy beside many of their compounds, so one that has been made can seem unstable, most of all where that element is among its competing phases. In our tests, the formation energies of CoSb, Co₂P, Zr₂Co, HfCo₂, FeGe, FeSi and Cr₃Si lay about 0.1 to 0.2 eV per atom above measured ones, but those of Pt's alloys with Cr or Fe (CrPt₃, FePt, FePt₃ and Fe₃Pt) lay about as far below.", "r²SCAN can give a metal moments that are too large, or that the real one lacks, and can choose the wrong order."], "values": {"formation_energy_eV_per_atom": -0.723, "energy_above_hull_meV_per_atom": 0, "cohesive_energy_eV_per_atom": 3.75, "band_gap_eV": 0.0, "states_at_fermi_level_per_eV_per_atom": 0.39, "unenhanced_sommerfeld_coefficient_mJ_per_K2_per_mol_of_atoms": 0.91, "density_g_per_cm3": 6.06, "volume_Å3_per_atom": 22.09, "magnetic_order": "ferromagnetic", "kind_of_order_is_decided_in_this_method": true, "net_moment_μB_per_formula_unit": 3.0, "dimensions_of_bonding": 3, "is_polar": false, "nearest_neighbours_Å": {"Cr–As": 2.47, "Cu–As": 2.47, "Ba–As": 3.47}, "neighbours": {"Ba": "8 As at 3.47 Å [BaAs₈ cube]", "Cr": "4 As at 2.47 Å and 4 Cu at 2.92 Å [CrAs₄ tetrahedron]", "Cu": "4 As at 2.47 Å and 4 Cr at 2.92 Å [CuAs₄ tetrahedron]", "As": "2 Cr at 2.47 Å, 2 Cu at 2.47 Å and 4 Ba at 3.47 Å"}, "shortest_distances_of_other_pairs_Å": {"Ba–Cr": 3.84, "Ba–Cu": 3.84}, "lowest_mixture_of_other_formulas": [{"formula": "BaCuAs", "space_group": "P6_3/mmc", "share_of_atoms": 0.6, "formation_energy_eV_per_atom": -0.905, "structure_is_from": "the Materials Project"}, {"formula": "CrAs", "space_group": "P6_3/mmc", "share_of_atoms": 0.4, "formation_energy_eV_per_atom": -0.404, "structure_is_from": "the Materials Project"}], "energy_above_that_mixture_meV_per_atom": -19}, "structure": {"cell": {"a": 4.132, "c": 12.934}, "sites": [["Ba", "2a", 0, 0, 0], ["Cr", "2c", 0, 0.5, 0.25], ["Cu", "2d", 0, 0.5, 0.75], ["As", "4e", 0, 0, 0.355]], "relaxed_in": "r²SCAN", "before_relaxation": {"source": "a guess, made by putting other elements into another crystal's structure, and relaxing or resizing it with learned potentials", "space_group": "I-4m2", "cell": {"a": 4.12, "c": 13.002}, "sites": [["Ba", "2a", 0, 0, 0], ["Cr", "2c", 0, 0.5, 0.25], ["Cu", "2d", 0, 0.5, 0.75], ["As", "4e", 0, 0, 0.3552]]}}, "notes_on_the_results": {"notes": ["Through its 8 As, Ba shares faces with 4 Ba, edges with 4 Ba, 4 Cr and 4 Cu, and corners with 8 Cr and 8 Cu. Through its 4 As, Cr shares edges with 4 Ba and 4 Cu, and corners with 8 Ba and 4 Cr (Cr–As–Cr 113°). Through its 4 As, Cu shares edges with 4 Ba and 4 Cr, and corners with 8 Ba and 4 Cu (Cu–As–Cu 113°).", "The formation energy is relative to bcc Ba, antiferromagnetic bcc Cr, fcc Cu and black As (not its usual form).", "The relaxed crystal is itself among the listed phases, one built by analogy with a form of BaMnCuAs₂."]}, "run_times": {"relaxation_and_ground_state": ["The learned potential PET-OMat, first guess at the structure, which DFT may not use (5 atoms): 10 s on 4 vCPUs (AMD EPYC).", "r²SCAN single point, 7 runs (spin-polarised): from 11 s (5 atoms, 100 k-points) to 57 s (20 atoms, 72 k-points, light settings) on 4 vCPUs (AMD EPYC), summing to 3.2 min.", "r²SCAN single point, 3 runs (spin-polarised): from 13 s (10 atoms, 144 k-points, light settings) to 34 s (20 atoms, 196 k-points) on 16 vCPUs (AMD EPYC), summing to 62 s.", "r²SCAN relaxation, 3 runs (spin-polarised): from 13 s (5 atoms, 400 k-points, 5 steps) to 31 s (20 atoms, 98 k-points, 4 steps) on 16 vCPUs (AMD EPYC), summing to 60 s.", "r²SCAN single point with band energies (5 atoms, 784 k-points, bands at 184 k-points, spin-polarised): 25 s on 16 vCPUs (AMD EPYC).", "r²SCAN single point with band energies (5 atoms, 784 k-points, bands at 14 k-points, spin-polarised): 34 s on 4 vCPUs (AMD EPYC).", "Together these used 55 vCPU-minutes."]}}